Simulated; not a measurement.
{"formula": "Sb2F7", "space_group": "P2_1/m", "property": "point defect", "of": {"defect": "F vacancy", "site": ["F", "2e", 0.8511, 0.25, 0.7868]}, "method": {"name": "DD-RSH-CAM supercell at one k-point, with the atoms held where r²SCAN+rVV10 left them after a search in PBEsol, and corrected for its size", "program": "VASP 6.6.1, with our DFT code for the band gap and the permittivities, and pydefect 0.10.1 for the correction", "known_error": "Seven anion vacancies' levels were 0.2 eV from measured ones on average."}, "notes": ["VASP then ran DD-RSH-CAM on four of the defect's structures and on the perfect cell, with the atoms held. Those are the states that were stable in r²SCAN or might become so, and the hybrid hasn't tested any other charge. The valence-band top is the perfect cell's highest level, moved by r²SCAN's step from its k-point to the true top, and the gap of 7.7 eV is DD-RSH-CAM's by our DFT code. These values leave out spin–orbit coupling, which hardly changes the ground state's gap. DD-RSH-CAM's share of exact exchange falls from 100% at short range to 38% at long range, which is the inverse of the crystal's electronic permittivity, and is half way between at 0.4 Å.", "In our tests on seven alkali halides, DD-RSH-CAM's gap was within 0.45 eV of the measured one in five, and 0.8 and 1.3 eV too wide in the two fluorides. So this gap may be too wide, and levels may lie nearer one edge or both than is given.", "The remaining notes are on the crystal's structure and ground state.", "The gap of a halide in r²SCAN+rVV10 is typically 25 to 35% too narrow, by our tests."], "caution": "Some of these results are doubtful; see the notes after them.", "values": {"host_band_gap_eV": 7.69, "stable_charges": null, "transition_levels": [{"charges": "+1/-1", "above_valence_band_eV": null, "below_conduction_band_eV": null}]}, "structure": {"cell": {"a": 4.664, "b": 10.726, "c": 10.687, "beta": 95.44}, "sites": [["Sb", "2e", 0.0788, 0.25, 0.4776], ["Sb", "2e", 0.6478, 0.25, 0.0795], ["Sb", "4f", 0.3055, 0.5608, 0.2274], ["F", "2e", 0.3424, 0.25, 0.624], ["F", "2e", 0.3667, 0.25, 0.935], ["F", "2e", 0.8087, 0.25, 0.3344], ["F", "2e", 0.8511, 0.25, 0.7868], ["F", "4f", 0.0905, 0.0091, 0.7829], ["F", "4f", 0.1367, 0.6246, 0.4476], ["F", "4f", 0.2434, 0.5803, 0.0414], ["F", "4f", 0.2955, 0.1241, 0.4062], ["F", "4f", 0.367, 0.129, 0.1512]], "relaxed_in": "r²SCAN+rVV10", "starting_structure": "a calculated one from the Materials Project"}, "ground_state": {"method": "r²SCAN+rVV10", "program": "our DFT code", "energy_above_hull_meV_per_atom": 0, "magnetic_order": "none"}, "notes_on_the_results": {"notes": ["From another starting structure this defect rearranged the whole cell, so a lower form exists, its energies are upper limits, and its levels may be wrong.", "Charges from +3 to −1 were calculated, in a supercell of 108 atoms whose images lie 10.7 Å apart. There, at one mean-value k-point, away from Γ, VASP relaxed 16 defect structures with PBEsol, and then, with r²SCAN+rVV10, the best at each charge that the defect held. A relaxation stops, often at its first step in the second functional, once it is predicted to gain under 4 meV more in the first or 8 meV in the second, and that gain is counted. One that runs out of steps may have up to 50 meV left. The size correction (after Kumagai and Oba) uses a static permittivity of 5 to 45 by axis. Of three sites it is on the one that is lowest at a charge of +1, by 0.10 and 1.38 eV in PBEsol. Its other charges were started only there, and on another site its levels may differ. Of the nine sites that F has, only three were calculated.", "The study in r²SCAN has these doubts. At a charge of −1, but for the move of the conduction-band bottom to HSE06's, electrons are bound hardly more deeply than in the perfect crystal, if at all, and may lie on the host. So that charge isn't counted. Whether a charge more negative than +1 is stable isn't known, since that turns on an energy that this method can't give. The hybrid ran only on its structures, so a level beside a charge of −1 isn't settled here either.", "As the Fermi level rises through the gap, the defect's charge seems to go from +1 to −1. (+1/−1) isn't settled, and came out 4.97 eV above the valence-band top and 2.72 eV below the conduction-band bottom. It takes more than one electron at once (negative U), and there the charge 0 lies 1.15 eV higher.", "Counting from the valence-band top, the study from r²SCAN+rVV10's energies, in HSE06's gap of 5.3 eV, has (+1/−1) at 3.03 eV. That puts (+1/−1) 2.32 eV below HSE06's conduction-band bottom. Not all of that study's levels are settled.", "At a charge of +1, its 2 nearest Sb (at first 2.16 Å away) move about 0.35 Å outwards. At a charge of −1, its 2 nearest Sb (at first 2.16 Å away) move about 0.2 Å outwards.", "At a charge of −1, DD-RSH-CAM leaves a force of 3.0 eV/Å, net of any in the perfect cell, on an atom, so that state might gain up to some tenths of an eV by relaxing."]}, "run_times": {"this_property": ["Our DFT code, r²SCAN DFPT permittivity and Born charges with their ground state (36 atoms, 20 k-points, further k-points of its own for the field's response): 22 s on 16 vCPUs (AMD EPYC).", "Our DFT code, RPA@r²SCAN dielectric matrix at one q-point with its ground state (36 atoms, 2 k-points, 2,220 empty bands, 100 eV screening cutoff): 91 s on 16 vCPUs (AMD EPYC).", "Our DFT code, DD-RSH-CAM single point (36 atoms, 12 k-points): 2.2 min on 16 vCPUs (AMD EPYC).", "Our DFT code, r²SCAN single point, 2 runs (36 atoms): 13 s (20 k-points) and 61 s (72 k-points) on 4 vCPUs.", "Our DFT code, r²SCAN single point with band energies (36 atoms, 20 k-points, bands at 75 k-points): 3 s on one H100 GPU.", "Our DFT code, r²SCAN single point with band energies, 2 runs (36 atoms): 31 s (20 k-points, bands at 10 k-points) and 81 s (48 k-points, bands at 4 k-points) on 4 vCPUs.", "Our DFT code, HSE06 single point (36 atoms, 12 k-points): 99 s on 16 vCPUs (AMD EPYC).", "Our DFT code, r²SCAN DFPT Γ-point phonons, permittivity and Born charges with their ground state (36 atoms, 20 k-points, further k-points of its own for the field's response): 93 s on 16 vCPUs (AMD EPYC).", "pydefect, finite-size charge corrections, 24 runs: 2 to 4 s each on 4 vCPUs (Intel Xeon), summing to 61 s.", "Its runs, timed or not, include those on the perfect crystal, and the semilocal search for the defect's structures."]}}